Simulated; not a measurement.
{"formula": "K3Mn2Cl2F5", "space_group": "I4/mmm", "property": "band gap", "method": {"name": "HSE06, without phonons or spin–orbit coupling", "program": "dft"}, "notes": ["Whether the gap is direct is judged in the zone of the magnetic cell, which is twice as large as the crystal's primitive cell and folds its bands.", "Excitations within a partly filled d shell can absorb light far below this gap.", "The remaining notes are on the crystal's structure and ground state.", "r²SCAN+U can choose the wrong magnetic order, or give one to a crystal that really has none."], "structure": {"cell": {"a": 4.272, "c": 23.717}, "sites": [["K", "2a", 0, 0, 0], ["K", "4e", 0, 0, 0.1699], ["Mn", "4e", 0, 0, 0.4123], ["Cl", "4e", 0, 0, 0.3062], ["F", "2b", 0, 0, 0.5], ["F", "8g", 0, 0.5, 0.085]], "relaxed_in": "r²SCAN+U (U = 1.7 eV on Mn)", "starting_structure": "a calculated one from the Alexandria database"}, "values": {"band_gap_eV": 5.44, "gap_type": "indirect", "least_direct_gap_eV": 5.57, "sizes_of_the_largest_moments_within_atomic_spheres_μB": {"Mn": 4.21}}, "ground_state": {"method": "r²SCAN+U", "program": "dft", "energy_above_hull_meV_per_atom": 0, "band_gap_eV": 4.54, "magnetic_order": "antiferromagnetic"}, "notes_on_the_results": {"on_the_method": {"known_error": "We have no test on such salts of divalent manganese, and in our tests on ten ionic halides without moments, to which it gave 4 to 6 eV, HSE06 was 1.1 to 2.6 eV narrower than the measured band gap."}}, "run_times": {"this_property": ["HSE06 single point with band energies (24 atoms, 15 k-points, bands at 6 k-points, spin-polarised): 46 s on 16 vCPUs (AMD EPYC)."]}}